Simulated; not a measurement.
{"formula": "LaMgCu17", "space_group": "R3m", "property": "Bader charges", "method": {"name": "r²SCAN, with Bader's analysis of the density", "program": "our DFT code", "known_error": "In our tests on over 100 crystals, our DFT code's and VASP's mean charges of an element differed by 0.01 e in the median, and by about 0.3 e at most, in perchlorates, where our DFT code's match a calculation with all the electrons."}, "notes": ["Sites are numbered by element in the order of the structure's list, and are given only where an element's atoms differ by 0.05 e or more.", "A Bader charge is not an oxidation state: in a salt it's usually smaller, and in an alloy it also counts how the atoms share the space.", "Our own script averages the atoms' charges, and gives any maximum of the density on a bond between two like atoms of a non-metal or metalloid to those atoms.", "Electrons between the atoms, as in an electride, count as an atom's unless the density has a maximum there."], "structure": {"cell": {"a": 8.456, "c": 12.345}, "sites": [["La", "3a", 0, 0, 0.0014], ["Mg", "3a", 0, 0, 0.3188], ["Cu", "3a", 0, 0, 0.5557], ["Cu", "3a", 0, 0, 0.7504], ["Cu", "9b", 0.1674, 0.8326, 0.4921], ["Cu", "9b", 0.1687, 0.8313, 0.8372], ["Cu", "9b", 0.1715, 0.8285, 0.1451], ["Cu", "18c", 0.0397, 0.3688, 0.3244]], "relaxed_in": "r²SCAN", "starting_structure": "a calculated one from the Alexandria database"}, "values": {"mean_charges_e": {"La": 1.51, "Mg": 1.61, "Cu": -0.18}, "charges_of_unlike_sites_e": {"Cu1": -0.08, "Cu2": 0.0, "Cu3": -0.17, "Cu4": -0.24, "Cu5": -0.23, "Cu6": -0.18}, "mean_basin_volumes_Å3": {"La": 19.9, "Mg": 6.7, "Cu": 13.4}}, "ground_state": {"method": "r²SCAN", "program": "our DFT code", "energy_above_hull_meV_per_atom": 50, "magnetic_order": "none"}, "run_times": {"this_property": ["Our DFT code, r²SCAN single point with Bader charges (19 atoms, 400 k-points): 72 s on 16 vCPUs (Intel Xeon)."]}}